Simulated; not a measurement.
{"formula": "Y8C3OS3", "space_group": "R-3m", "property": "optical response and colour of a metal", "method": {"name": "r²SCAN", "program": "dft", "known_error": "In our tests on 21 metals, its reflectance near 633 nm missed the measured one by 4 percentage points in the median, but by 19 to 28 in copper, TiN and AuAl₂, and in an earlier test by 38 in VN."}, "notes": ["The spectrum is that of independent particles, without local fields or spin–orbit coupling. The free electrons' damping isn't calculated, but taken as 0.1 eV. The transitions between bands are smeared by 0.1 eV, and their lifetimes, which would smooth peaks and dips, are left out.", "A reflectance is a flat surface's at normal incidence, and the colour is that of its mirror reflection in daylight. They and ε are means over polarisations. The film is free-standing and has that mean ε, and the sunlight is AM1.5G. The sphere is far smaller than the wavelength, and a value for a range is a mean over photon energy.", "The lowest plasmon is taken as the first energy at which ε₁ rises through zero with an ε₂ under 2, or under 5 if that zero is sharp. The strongest peak of energy loss can lie far higher. Over 8 eV ε₁ often grazes zero, so the plasmon can be many eV wide, and another zero could have counted. Its energy hasn't been tested against measurement."], "structure": {"cell": {"a": 7.346, "c": 18.747}, "sites": [["Y", "6c", 0, 0, 0.238], ["Y", "18h", 0.1628, 0.8372, 0.0949], ["C", "9d", 0.5, 0, 0.5], ["O", "3b", 0, 0, 0.5], ["S", "9e", 0.5, 0, 0]], "relaxed_in": "r²SCAN", "starting_structure": "a calculated one from the Alexandria database"}, "values": {"unscreened_plasma_energy_of_free_electrons_eV": 2.87, "least_unscreened_plasma_energy_over_polarisations_eV": 2.57, "polarisation_of_plasmon_and_onset": "across c", "lowest_plasmon_eV": 13.53, "interband_onset_eV": null, "reflectance_percent": {"450 nm": 31, "550 nm": 31, "633 nm": 29, "650 nm": 28}, "permittivity_at_633_nm": {"ε1": 6.0, "ε2": 6.3}, "interband_ε2": {"0.5 eV": 31, "0.75 eV": 18, "1 eV": 6.9, "1.25 eV": 5.1, "1.5 eV": 3.7, "2 eV": 6.4, "3 eV": 5.4, "5 eV": 5.9}, "colour_CIELAB": {"L*": 62, "a*": -2, "b*": 1, "C*": 2}, "sunlight_absorbed_by_an_opaque_piece_percent": 65, "daylight_through_a_10_nm_film_percent": 50, "width_of_hyperbolic_range_eV": 0.0, "absorption_of_a_small_sphere_in_water_um2_per_um3": {"400 to 700 nm": 17, "700 to 1350 nm": 13}, "mean_interband_ε2_from_800_to_2500_nm": 11}, "ground_state": {"method": "r²SCAN", "program": "dft", "energy_above_hull_meV_per_atom": 34, "magnetic_order": "none"}, "notes_on_the_results": {"notes": ["The free electrons' plasma energy is 2.87 eV (3.0 across c and 2.6 along c). The plasmon is given for light polarised across c, where the crystal conducts best. That polarisation's ε₁ first rises through zero at 1.45 eV, but with an ε₂ of 4.8 that is too damped to count as a plasmon. With such a loss a zero counts only if its width is under a fifth of its energy, and this one's width is 0.67 eV. The lowest zero that is sharp, or has little loss, is the plasmon at 13.53 eV.", "Up to 8 eV, the mean ε₂ of the transitions between bands has local peaks of 33 at 0.5 eV, 7.5 at 2.6 eV and 7.3 at 7.4 eV. For light polarised across c, the ε₂ of the transitions between bands is already over 1 at 0.3 eV, the lowest energy that is looked at, so no onset is given. A clear window, in which it stays under 1 just above the plasmon, is looked for only where the plasmon lies under 5 eV.", "Between 0.5 and 5 eV, a small sphere of it in water absorbs with its most prominent peak at 1.16 eV, where its cross-section for each volume is 17 μm² per μm³ and ε is −2.9 + 6.9i for the polarisation that absorbs most. By 5 eV that cross-section has risen further, to 31. The sphere's plasmon needs ε₁ near −3.5 and a small ε₂.", "From 1.12 eV to 1.44 eV, ε₁ is negative for one polarisation and positive for another. But to count as hyperbolic it has to be larger in size than ε₂ in both, and no such range is 0.05 eV wide. Within that stretch it comes nearest at 1.18 eV, where ε is −2.5 + 6.7i across c and 1.3 + 3.8i along c."]}, "run_times": {"this_property": ["r²SCAN single point with independent-particle optics (15 atoms, 6×6×6 k-mesh, 189 bands, k·p interpolation between the k-points): 1.9 min on 4 vCPUs (AMD EPYC)."]}}